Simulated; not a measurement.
{"formula": "Cs3Sc2Cl9", "space_group": "R-3c", "property": "band gap", "method": {"name": "HSE06, without phonons or spin–orbit coupling, but for the values that name the coupling", "program": "dft", "known_error": "In our tests on ten ionic halides to which it gave 4 to 6 eV, HSE06 was 1.1 to 2.6 eV narrower than the measured band gap."}, "values": {"band_gap_eV": 5.4, "gap_type": "direct", "valence_top_at": "Γ", "conduction_bottom_at": "Γ", "least_direct_gap_eV": 5.4, "band_gap_with_spin_orbit_eV": 5.4}, "structure": {"cell": {"a": 12.598, "c": 17.848}, "sites": [["Cs", "18e", 0.339, 0, 0.25], ["Sc", "12c", 0, 0, 0.1518], ["Cl", "18e", 0.847, 0, 0.25], ["Cl", "36f", 0.0035, 0.1694, 0.4118]], "relaxed_in": "r²SCAN+rVV10", "starting_structure": "a measured one from the Crystallography Open Database"}, "ground_state": {"method": "r²SCAN+rVV10", "program": "dft", "energy_above_hull_meV_per_atom": 0, "band_gap_eV": 4.31, "magnetic_order": "none"}, "notes_on_the_results": {"notes": ["Spin–orbit coupling doesn't change the gap in r²SCAN on this structure, and so is taken not to change HSE06's."]}, "run_times": {"this_property": ["HSE06 single point with band energies (28 atoms, 2×2×2 k-mesh, bands at 1 k-point): 21 s on 32 vCPUs (AMD EPYC).", "r²SCAN single point (28 atoms, 3×3×3 k-mesh): 20 s on 4 vCPUs (AMD EPYC).", "r²SCAN single point (28 atoms, 54 k-points): 13 s on 16 vCPUs (AMD EPYC).", "r²SCAN single point with band energies (28 atoms, 3×3×3 k-mesh, bands at 24 k-points): 14 s on 16 vCPUs (AMD EPYC).", "r²SCAN single point with band energies (28 atoms, 3×3×3 k-mesh, bands at 3 k-points): 25 s on 4 vCPUs (AMD EPYC).", "r²SCAN+SOC single point with band energies (28 atoms, 3×3×3 k-mesh, with a search for the band edges over many further k-points): 27 s on 16 vCPUs (AMD EPYC).", "Together these used 29 vCPU-minutes.", "Of these, the runs added for a study of the band edges with spin–orbit coupling (methods run: r²SCAN, r²SCAN+SOC) used 17 vCPU-minutes.", "A calculation may also rest on runs that weren't added for it."]}}